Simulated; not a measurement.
{"formula": "MnFe2", "space_group": "I4/mmm", "property": "Bader charges", "method": {"name": "r²SCAN, with Bader's analysis of the density", "program": "our DFT code", "known_error": "In our tests on over 100 crystals, our DFT code's and VASP's mean charges of an element differed by 0.01 e in the median, and by about 0.3 e at most, in perchlorates, where our DFT code's match a calculation with all the electrons."}, "notes": ["Sites are numbered by element in the order of the structure's list, and are given only where an element's atoms differ by 0.05 e or more.", "A range is over the atoms of one site, which the magnetic order or its distortion makes unlike.", "A Bader charge is not an oxidation state: in a salt it's usually smaller, and in an alloy it also counts how the atoms share the space.", "Our own script averages the atoms' charges, and gives any maximum of the density on a bond between two like atoms of a non-metal or metalloid to those atoms.", "Electrons between the atoms, as in an electride, count as an atom's unless the density has a maximum there.", "The remaining notes are on the crystal's structure and ground state.", "r²SCAN puts the magnetic metals Cr, Fe and Co too low in energy beside many of their compounds, so one that has been made can seem unstable, most of all where that element is among its competing phases.", "r²SCAN can give a metal moments that are too large, or that the real one lacks, and can choose the wrong order.", "r²SCAN's large moments on Mn made several metals' volumes over 5% too large in our tests."], "caution": "The crystal's structure or ground state is in some doubt; see the notes after the results.", "values": {"mean_charges_e": {"Mn": 0.26, "Fe": -0.13}, "charges_of_unlike_sites_e": {"Fe": {"from": -0.17, "to": -0.09}}, "mean_basin_volumes_Å3": {"Mn": 11.9, "Fe": 12.4}}, "structure": {"cell": {"a": 2.94, "c": 8.5}, "sites": [["Mn", "2a", 0, 0, 0], ["Fe", "4e", 0, 0, 0.3272]], "relaxed_in": "r²SCAN", "starting_structure": "a calculated one from the Alexandria database"}, "ground_state": {"method": "r²SCAN", "program": "our DFT code", "energy_above_hull_meV_per_atom": 101, "magnetic_order": "antiferromagnetic"}, "notes_on_the_results": {"notes": ["The remaining notes are on the crystal's structure and ground state.", "The crystal's relaxation began in space group Cmcm with 6 atoms in the primitive cell, and ended within 0.03 Å of the higher symmetry of space group I4/mmm.", "Against the structure on which the magnetic orders were first compared, the lowest one's relaxation strains the crystal by up to 3.1% and shifts atoms by up to 0.09 Å."]}, "run_times": {"this_property": ["Our DFT code, r²SCAN single point with Bader charges (12 atoms, 576 k-points, spin-polarised): 31 s on 16 vCPUs (AMD EPYC)."]}}